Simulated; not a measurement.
{"formula": "SrPt2B2C", "space_group": "I4/mmm", "property": "plasma frequency and Fermi velocity", "method": {"name": "r²SCAN", "program": "The DFT code and BoltzTraP2 26.3.1", "known_error": "In our tests on 28 metals, its plasma frequencies missed the measured ones by 13% in the median and were mostly too high, most of all in the magnets Fe and FeSn, at 1.7 and 2.6 times the measured."}, "notes": ["BoltzTraP2 interpolated the bands from 556 irreducible k-points. The sums over the Fermi surface are at 300 K, without spin–orbit coupling. The plasma frequency is Drude's, unscreened. All electrons are taken to have one mean free path λ, which isn't calculated. Correlations that make electrons heavier are left out."], "structure": {"cell": {"a": 3.912, "c": 10.551}, "sites": [["Sr", "2a", 0, 0, 0], ["Pt", "4d", 0, 0.5, 0.25], ["B", "4e", 0, 0, 0.3606], ["C", "2b", 0, 0, 0.5]], "relaxed_in": "r²SCAN", "starting_structure": "a calculated one from the Alexandria database"}, "values": {"plasma_frequency_eV": 3.67, "rms_fermi_velocity_1e5_m_per_s": 7.28, "resistivity_times_mean_free_path_1e-16_ohm_m2": 27.2, "lowest_plasma_frequency_eV": 3.51, "highest_plasma_frequency_eV": 3.98, "resistivity_times_mean_free_path_along_best_axis_1e-16_ohm_m2": 23.3, "resistivity_times_mean_free_path_along_worst_axis_1e-16_ohm_m2": 29.7}, "ground_state": {"method": "r²SCAN", "program": "dft", "energy_above_hull_meV_per_atom": 39, "magnetic_order": "none"}, "notes_on_the_results": {"notes": ["The plasma frequency is 3.51 eV in the ab plane and 3.98 along c, with a root mean square of 3.67. On their own k-mesh, these sums have 0.13 states per eV and atom at the Fermi level.", "The resistivity times λ is 29.7 × 10⁻¹⁶ Ω m² in the ab plane and 23.3 along c, with a harmonic mean of 27.2."]}, "run_times": {"this_property": ["r²SCAN single point with band energies, 4 runs (6 atoms, 576 k-points): from 10 s (bands at 89 k-points) to 20 s (bands at 320 k-points) on 4 vCPUs (AMD EPYC), summing to 61 s.", "r²SCAN single point with band energies (6 atoms, 576 k-points, bands at 556 k-points): 9 s on 16 vCPUs (AMD EPYC).", "BoltzTraP2, band interpolation and Boltzmann transport, 3 runs (6 atoms, 4 bands): from 10 s (556 irreducible k-points) to 12 s (264 irreducible k-points) on 4 vCPUs (AMD EPYC), summing to 33 s.", "Together these used 8.7 vCPU-minutes."]}}